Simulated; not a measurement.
{"formula": "Ag2Zn3Ga3", "space_group": "C2/m", "property": "orbital make-up of the electronic states", "method": {"name": "r²SCAN, with Löwdin's projections of the states", "program": "our DFT code", "known_error": "In our tests on 61 crystals, our DFT code and VASP agreed within 0.05 eV on a centre and 1 point on a share nine times in ten, but another choice of orbitals often changes a share by 10 to 60% of itself, and typically moves a centre by 0.1 eV, or by 0.3 for an early metal's d and 0.7 for a metal's p."}, "notes": ["Our DFT code projects the states on free atoms' orbitals, made orthogonal by Löwdin's method, and our own script averages over energy, so counts and shares are approximate.", "A shell's centre is the mean energy of the middle 80% of its filled states, over all its element's atoms, and its marks are the means around their 10% and 90% points. Its count includes its share of the bonds, so a formally empty shell has one too.", "In our tests against measurement (in arXiv:1505.05245 and arXiv:2007.11150), r²SCAN put the d states of Zn and Cd 1.6 to 3.2 eV too high.", "Energies are from the Fermi level, and states are counted down to −12 eV, or −17 for Zn 3d, Ga 4s and Ga 4p. A shell may have gaps between its marks, so its centre is a mean and needn't be a level. Weight in a distant band can pull a mark far out, and the centre too.", "Densities of states are of both spins, and are converged to about 5%, except beside narrow peaks and in dips. Those at the Fermi level are averaged over about 0.1 eV, so beside a steep edge they take in its tail.", "The rest of the states lies in shells that aren't named, such as most elements' outer s, or in no orbital, as between the atoms. Most metals' empty p shells aren't projected on, so their neighbours' counts and shares take in part of that weight."], "values": {"filled_shells": {"Ag 4d": {"electrons_per_atom": 9.8, "centre_eV": -5.64, "lower_mark_eV": -6.8, "upper_mark_eV": -4.5}, "Zn 3d": {"electrons_per_atom": 10.0, "centre_eV": -7.94, "lower_mark_eV": -8.3, "upper_mark_eV": -7.4}, "Ga 4s": {"electrons_per_atom": 1.4, "centre_eV": -6.53, "lower_mark_eV": -10.1, "upper_mark_eV": -1.6}, "Ga 4p": {"electrons_per_atom": 2.7, "centre_eV": -3.97, "lower_mark_eV": -8.4, "upper_mark_eV": -0.8}}, "states_at_the_fermi_level_per_eV_per_atom": 0.24, "mean_states_per_eV_per_atom_in_ranges_from_the_fermi_level": {"−1.5 to 0 eV": 0.26, "−0.3 to 0 eV": 0.23, "0 to 0.3 eV": 0.26, "0 to 1.5 eV": 0.31}, "shares_at_the_fermi_level_percent": {"Ga 4p": 47, "Ga 4s": 13, "Ag 4d": 5, "Zn 3d": 1, "the rest": 33}, "states_at_the_fermi_level_per_eV_per_atom_of_its_element": {"Ag 4d": 0.051, "Zn 3d": 0.007, "Ga 4s": 0.082, "Ga 4p": 0.3}}, "structure": {"cell": {"a": 11.684, "b": 4.741, "c": 5.309, "beta": 116.03}, "sites": [["Ag", "4i", 0.2482, 0, 0.1958], ["Zn", "2a", 0, 0, 0], ["Zn", "4i", 0.1217, 0, 0.5868], ["Ga", "2d", 0, 0.5, 0.5], ["Ga", "4i", 0.3752, 0, 0.8385]], "relaxed_in": "r²SCAN", "starting_structure": "a calculated one from the Alexandria database"}, "ground_state": {"method": "r²SCAN", "program": "our DFT code", "energy_above_hull_meV_per_atom": 92, "magnetic_order": "none"}, "notes_on_the_results": {"notes": ["Within 1.5 eV of the Fermi level the density of states, per eV and atom and averaged over about 0.1 eV, is highest (0.35) at +1.40 eV. Within 1.5 eV of the Fermi level it is lowest (0.22) at −0.10 eV."]}, "run_times": {"this_property": ["Our DFT code, r²SCAN single point with density of states (8 atoms, 8×8×8 k-mesh, 3,150-point k-mesh for the density of states): 32 s on 16 vCPUs (AMD EPYC)."]}}